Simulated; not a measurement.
{"formula": "AlO(OH)", "space_group": "Pmn2_1", "property": "relaxed structure and ground state", "method": {"name": "LDA", "program": "dft", "in_general": "The crystal is relaxed with density functional theory in a plane-wave PAW code, using LDA, the local density approximation, with spin. DFT starts from a learned potential's guess (PET-MAD or PET-OMat) where that lies near the starting structure, and from the starting structure too where the guess goes far. A few collinear magnetic orders are tried wherever a moment survives, and the relaxation keeps the starting symmetry unless such an order lowers it. All this is at 0 K, for perfectly ordered crystals, without zero-point energy, spin–orbit coupling, a Hubbard U or long-range dispersion forces.", "caveats": ["Its PAW files were made for PBE, and in tests two programs' LDA formation energies typically differed by 0.01 eV per atom, and by 0.02 in oxides."]}, "values": {"volume_Å3_per_atom": 6.78, "density_g_per_cm3": 3.67, "formation_energy_eV_per_atom": -2.664, "band_gap_eV": 6.44, "least_direct_gap_eV": 6.44, "magnetic_order": "none"}, "structure": {"cell": {"a": 2.812, "b": 4.144, "c": 4.655}, "sites": [["Al", "2a", 0, 0.2371, 0], ["O", "2a", 0, 0.0074, 0.3481], ["O", "2a", 0, 0.4932, 0.6461], ["H", "2a", 0, 0.2771, 0.5091]], "relaxed_in": "LDA", "starting_structure": "a measured one from the Crystallography Open Database", "before_relaxation": {"space_group": "Pmn2_1", "cell": {"a": 2.832, "b": 4.224, "c": 4.712}, "sites": [["Al", "2a", 0, 0.2251, 0], ["O", "2a", 0, 0.0013, 0.344], ["O", "2a", 0, 0.5008, 0.647], ["H", "2a", 0, 0.3002, 0.5166]]}}, "measured": ["Measured at an unlisted temperature: a = 2.832 Å, b = 4.224 Å and c = 4.712 Å (Komatsu et al., Physics and Chemistry of Minerals 38, 727, 2011; COD 1544547). That crystal was made under high pressure. The relaxed volume is 3.8% smaller. In the measured cell, the relaxed fractional coordinates put every atom but H within 0.06 Å of its measured place, and every H within 0.11 Å. A measured place of H is often rough, above all where it was found with X-rays, which hardly see H and put it too near the atom that it is bonded to."], "notes_on_the_results": {"notes": ["Relaxed AlO(OH): space group Pmn2_1, 8 atoms in the primitive cell, 6.78 Å³ per atom, 3.67 g/cm³", "Neighbours: Al has 6 O at 1.87 to 1.96 Å [AlO₆ octahedron, angles 84 to 97°]. O1 has 1 H at 1.35 Å and 3 Al (2 at 1.87 and 1 at 1.88 Å). O2 has 1 H at 1.10 Å and 3 Al (2 at 1.92 and 1 at 1.96 Å). H has 2 O at 1.10 and 1.35 Å (178° apart). The shortest Al–Al distance is 2.81 Å.", "Formation energy: −2.664 eV per atom, from fcc Al (space group Fm-3m), O₂ molecules and H₂ molecules.", "Magnetism: no moments survive from a start with parallel spins.", "Band gap (LDA): 6.44 eV, direct, at Γ."]}, "run_times": {"this_calculation": ["LDA single point, 2 runs (8 atoms): 4 s (168 k-points, spin-polarised) and 5 s (700 k-points) on 4 vCPUs (AMD EPYC).", "LDA relaxation (8 atoms, 168 k-points, 7 steps): 5 s on 4 vCPUs (AMD EPYC).", "LDA single point with band energies, 3 runs (8 atoms, 168 k-points): from 3 s (bands at 7 k-points) to 7 s (bands at 198 k-points) on 4 vCPUs (AMD EPYC), summing to 14 s.", "Together these used 1.9 vCPU-minutes."]}}